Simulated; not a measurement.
{"formula": "Ru5Si3", "space_group": "Pbam", "property": "electron–phonon coupling and superconductivity", "method": {"name": "Harmonic phonons and their coupling to the electrons by linear response in r²SCAN, without spin–orbit coupling, and then the isotropic Eliashberg equations, with an assumed μ* of 0.13, the conventional value (arXiv:cond-mat/9604124), which we take at the phonons' root mean square energy", "program": "dft", "known_error": "In our tests on 39 superconductors it gave 0.3 to 5.5 times the measured transition temperature, and typically 1.3 times, on 20 its λ was typically 1.5 times the value inferred from experiment, and a few metals that hardly superconduct, or don't, got transitions of up to 12 K."}, "notes": ["The mesh of phonons stands for a supercell 13 Å wide. The electrons' smearing of 0.4 eV, with which the phonons were calculated, can hide a weak charge-density wave. For the sums over the Fermi surface, the phonons and their coupling were interpolated onto a much denser mesh.", "Our own script gets the gap at 0 K, which is Δ and not 2Δ, from the isotropic transition by Mitrović's fit, the coherence length from that gap, and the penetration depth from λ and the plasma energy, as means over directions for a crystal without defects."], "caution": "The crystal's structure or ground state is in some doubt; see the notes after the results.", "structure": {"cell": {"a": 5.234, "b": 9.784, "c": 4.018}, "sites": [["Ru", "2a", 0, 0, 0], ["Ru", "4g", 0.1579, 0.2731, 0], ["Ru", "4h", 0.1654, 0.6094, 0.5], ["Si", "2c", 0, 0.5, 0], ["Si", "4h", 0.1302, 0.8636, 0.5]], "relaxed_in": "r²SCAN", "starting_structure": "a calculated one from the Materials Project"}, "values": {"electron_phonon_coupling_lambda": 0.69, "lambda_by_the_element_that_moves": {"Ru": 0.54, "Si": 0.15}, "three_lowest_branches_share_of_lambda_percent": 27, "most_strongly_coupled_share_of_the_zone_that_gives_half_of_lambda_percent": 43, "superconducting_temperature_K": 4.2, "superconducting_temperature_at_other_mu_star_K": {"0.10": 5.8, "0.16": 2.9}, "superconducting_temperature_anisotropic_K": 4.5, "superconducting_temperature_by_mcmillans_formula_K": 4.7, "superconducting_temperature_by_allen_and_dynes_formula_K": 4.9, "superconducting_gap_meV": 0.66, "gap_spread_percent": 35, "london_penetration_depth_nm": 83, "coherence_length_nm": 49, "sommerfeld_coefficient_with_phonon_enhancement_mJ_per_K2_per_mol_of_formula_units": 23, "states_of_both_spins_at_fermi_level_per_eV_per_atom": 0.71, "plasma_energy_eV": 3.1, "root_mean_square_fermi_speed_1e6_m_per_s": 0.26, "coupling_weighted_logarithmic_mean_phonon_energy_meV": 16, "coupling_weighted_root_mean_square_phonon_energy_meV": 21, "lambda_times_mean_square_phonon_energy_meV2": 310, "phonon_energy_below_which_half_of_lambda_lies_meV": 17, "highest_phonon_energy_meV": 53}, "ground_state": {"method": "r²SCAN", "program": "dft", "energy_above_hull_meV_per_atom": 38, "magnetic_order": "none"}, "notes_on_the_results": {"notes": ["The anisotropic transition temperature is from equations that let the gap vary over the Fermi surface, and follow the density of states away from the Fermi level. At a quarter of that temperature, the middle 90% of the states at the Fermi level have gaps of 0.56 to 0.80 meV, a spread of 35% of their mean.", "With an eighth of the points on the mesh for the Fermi surface, λ comes out 4% lower, and the transition 0.5 K lower. The density of states on the mesh for the Fermi surface is 3% above the converged one, so λ is probably about as much too high. The figure that is given for the states at the Fermi level is the converged one, and not the mesh's. The phonons' own mesh wasn't refined. At q = (0, 0.5, 0), q = (0, 0.5, 0.5), q = (0.5, 0.5, 0) and q = (0.5, 0.5, 0.5) in the reciprocal axes of the cell that is given, where a distortion would double the primitive cell, the phonons are merely interpolated, so an instability there could be missed.", "The remaining notes are on the crystal's structure and ground state.", "Learned potentials relaxed some other structures of this formula and put them higher, and DFT didn't calculate them, so one may still be lower."]}, "run_times": {"this_property": ["r²SCAN single point (16 atoms, 48 k-points): 12 s on 4 vCPUs (AMD EPYC).", "r²SCAN single point (16 atoms, 448 k-points): 13 s on 16 vCPUs (AMD EPYC).", "r²SCAN relaxation (16 atoms, 192 k-points, 4 steps): 14 s on 16 vCPUs (AMD EPYC).", "r²SCAN DFPT electron–phonon coupling with its ground state, Boltzmann resistivity and Eliashberg equations (16 atoms, 216 k-points, 8-point q-mesh, 4,096-point fine k- and q-mesh): 5.8 h on 60 vCPUs (Intel Xeon).", "Together these used 348 vCPU-hours."]}}